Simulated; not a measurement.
{"title": "The residual resistivity of NiSi2 (fluorite) with Ni on sites of Si, 12.1 for each 100 of all its sites, which is 18% of its Si sites", "composition, at.%": {"Ni": 45.4, "Si": 54.6}, "the perfect crystal": "NiSi2 (fluorite), Fm-3m (225)", "series": ["The residual resistivity of NiSi2 (fluorite) with Ni on sites of Si", "The residual resistivity of NiSi2 (fluorite) with defects, about 12 for each 100 of all the crystal's sites", "The residual resistivity of silicides with the other element on sites of Si, about 12 for each 100 of all the crystal's sites"], "method": "The Kubo–Greenwood formula, summed by our own script on the levels and velocities of plane-wave PAW DFT in VASP 6.6.1, in r²SCAN, PBEsol and LDA, all on structures that PBEsol relaxed at 400 eV on 2×2×2 k-points. Each method has one self-consistent run on each cell, on 8 other inequivalent k-points, at 400 eV, with a Gaussian smearing of 0.1 eV and the PBE PAW datasets Si and Ni. These cells have no spin, since PBEsol, begun with parallel moments, had kept none over 0.15 μB by the end of its relaxation, though its iterations can lose weak ones. A periodic cell conducts perfectly by itself, so each one's conductivity, as a mean over directions, was summed with an added scattering rate η of 0.1 to 0.5 eV (a Lorentzian's half width), and fitted to 1/(ρ + aη) + cη. The result is the cells' mean ρ, and the extrapolation is our own. The atoms are at rest, so it leaves out phonons, as well as grain boundaries, surfaces, spin–orbit coupling and localisation beyond the cell.", "structures found by": "Three supercells of different shapes each had 69 Ni and 138 Si sites. In each, 25 random Si atoms were replaced by Ni. Each cell was shaken and relaxed on the learned potential PET-MAD, and PBEsol then relaxed its atoms and its cell. The disorder is frozen in, and wasn't annealed. We didn't calculate whether the crystal would hold so much, or would hold it in this form, so a real film may instead have other defects, clusters or a second phase.", "our tests": "We compared about 680 of our results with about 3 defects for each 100 sites, in PBEsol, with the dilute limit by another method and program, which they needn't match exactly. In hosts with ample carriers, about 530 defects with no spin gave a median of 0.99 times that limit, with four fifths between 0.78 and 1.22 times, and all between 0.3 and 2.5. Another 70 weak scatterers, whose limit is under 5 µΩ·cm, gave 0.8 to 2.3 times, and 34 that were run with spin 0.2 to 1.9. In semimetals and other hosts with few carriers, 46 gave 0.1 to 3.3 times. That leaves out the cases that we call unresolved and ten whose guests lay in another place, and no larger amount was compared. The functionals share these errors, so their spread is no bound on them.", "lab check": "This method narrowly passed its lab check on crystals. r²SCAN (or PBEsol, for three with moments) was off by a factor of 1.32 on average, where our limit for passing is 1.35, against the measured residual resistivities of 21 crystals with 2 to 26% of vacancies or solutes. It gave 0.6 to 1.3 times the measured value, but 3.5 times for one nitride whose perfect crystal is unstable. It put in the right order all ten pairs that differ only in amount, and whose measured values differ by over 20%. None had interstitials or exchanged atoms, and none was of NiAl, TiN, Ru, Mo, Rh or Ir.", "results": {"r²SCAN": {"the residual resistivity, in µΩ·cm": 68.8, "the same from each cell alone, µΩ·cm": [63.3, 80.2, 63.0], "the same from η of 0.2 to 0.6 eV, µΩ·cm": 70.6, "the same for the perfect crystal, which should give zero, µΩ·cm": 1.5, "states at the Fermi level, per eV and atom": 0.38, "the perfect crystal's states there": 0.26}, "PBEsol": {"the residual resistivity, in µΩ·cm": 65.4, "the same from each cell alone, µΩ·cm": [60.1, 75.9, 60.3], "the same from η of 0.2 to 0.6 eV, µΩ·cm": 67.2, "the same for the perfect crystal, which should give zero, µΩ·cm": 0.9, "states at the Fermi level, per eV and atom": 0.4, "the perfect crystal's states there": 0.31}, "LDA": {"the residual resistivity, in µΩ·cm": 64.6, "the same from each cell alone, µΩ·cm": [59.3, 74.9, 59.5], "the same from η of 0.2 to 0.6 eV, µΩ·cm": 66.3, "the same for the perfect crystal, which should give zero, µΩ·cm": 0.8, "states at the Fermi level, per eV and atom": 0.4, "the perfect crystal's states there": 0.31}}, "the methods' range, as % of their mean": 6, "the resistivity over the number of defects for each 100 of all the sites, µΩ·cm": {"r²SCAN": 5.7, "PBEsol": 5.4, "LDA": 5.3}, "each element's rough share of the states at the Fermi level within the atoms' spheres, in r²SCAN, %": {"Ni": 83, "Si": 17}, "the relaxed cells, in PBEsol": {"density, g/cm³": 5.49, "the perfect crystal's density, g/cm³": 4.87, "swelling over the perfect crystal with as many sites, % by volume (unsure by 0.5 points or more)": -2.7, "the largest principal strain of any cell against the perfect crystal, at equal volumes, % (unsure by up to 2 points)": 0.7, "rms move of the atoms from their sites, Å": 0.16, "shortest and typical distance from an atom of the first element to the nearest of the second, Å": {"Ni–Ni": [2.28, 2.41], "Ni–Si": [2.19, 2.26], "Si–Si": [2.54, 2.64]}}, "the first cell": {"vectors, Å": [[5.356, -8.076, 8.058], [-10.706, -8.013, -2.626], [8.009, -7.952, -10.604]], "atoms, Å": [["Si", 1.34, -14.59, -9.03], ["Si", 4.0, -12.14, -6.62], ["Si", 4.11, -11.75, -9.3], ["Si", 6.87, -9.23, -6.36], ["Si", 6.42, -9.45, -9.36], ["Si", -1.33, -14.48, -9.3], ["Si", 1.3, -17.26, -6.47], ["Si", 4.08, -14.86, -4.01], ["Si", 6.63, -11.81, -3.92], ["Si", 6.58, -11.97, -6.89], ["Si", -1.43, -17.25, -6.58], ["Si", 6.62, -14.46, -1.25], ["Si", 6.85, -14.55, -4.01], ["Si", 9.23, -12.04, -1.2], ["Si", 9.51, -12.27, -4.04], ["Si", 1.37, -17.38, -3.65], ["Si", 6.83, -17.37, -1.16], ["Si", 4.09, -6.67, -6.58], ["Si", 9.36, -14.92, -1.22], ["Si", 1.44, -19.99, -1.21], ["Si", 1.25, -20.09, -4.02], ["Si", 3.82, -17.44, -1.36], ["Si", 1.31, -9.28, -6.68], ["Si", -1.14, -14.66, -6.38], ["Si", 1.34, -12.16, -6.37], ["Si", 4.24, -9.28, -3.97], ["Si", 4.01, -9.38, -6.8], ["Si", -3.96, -14.76, -6.45], ["Si", -3.95, -14.61, -9.23], ["Si", -1.4, -11.98, -6.62], ["Si", 1.3, -14.49, -3.98], ["Si", 3.9, -11.94, -3.84], ["Si", 6.74, -9.58, -1.52], ["Si", -1.41, -14.84, -3.69], ["Si", 3.95, -14.68, 1.34], ["Si", 4.03, -14.46, -1.31], ["Si", 6.73, -11.9, 1.27], ["Si", -1.41, -17.34, -1.28], ["Si", 1.07, -14.88, -1.23], ["Si", 6.7, -14.75, 1.4], ["Si", -6.67, -12.05, -6.41], ["Si", 9.44, -12.13, 1.52], ["Si", 1.32, -17.36, 1.39], ["Si", -3.95, -12.05, -6.5], ["Si", -1.35, -9.31, -4.01], ["Si", -1.35, -9.24, -6.69], ["Si", 1.3, -6.69, -4.07], ["Si", -1.14, -11.99, -3.95], ["Si", 1.37, -9.27, -1.3], ["Si", 1.34, -9.44, -4.01], ["Si", 3.99, -6.5, -1.22], ["Si", 4.04, -6.7, -3.94], ["Si", -4.12, -12.0, -3.77], ["Si", 1.07, -12.12, 1.38], ["Si", 1.51, -12.01, -1.49], ["Si", 4.07, -9.37, 1.53], ["Si", 4.03, -9.32, -1.22], ["Si", -4.03, -14.6, -3.73], ["Si", -1.46, -12.06, -1.15], ["Si", 1.27, -14.75, 1.47], ["Si", 4.06, -11.91, 3.99], ["Si", 3.98, -12.07, 1.14], ["Si", 6.59, -9.44, 3.99], ["Si", -1.4, -14.63, 1.43], ["Si", 1.34, -4.06, -4.03], ["Si", -6.71, -9.49, -3.95], ["Si", -1.39, -17.44, 1.53], ["Si", -4.01, -6.67, -3.77], ["Si", -3.95, -9.32, -3.98], ["Si", -1.5, -6.71, -1.31], ["Si", -1.29, -6.59, -4.04], ["Si", 1.49, -4.04, -1.16], ["Si", -1.32, -9.57, 1.4], ["Si", -1.29, -9.37, -1.34], ["Si", 1.37, -6.54, 1.45], ["Si", 1.32, -6.73, -1.3], ["Si", -6.81, -12.02, -1.23], ["Si", -4.02, -9.45, -1.25], ["Si", 1.45, -9.47, 3.99], ["Si", 1.36, -9.35, 1.34], ["Si", 3.99, -6.82, 4.27], ["Si", 4.07, -6.67, 1.47], ["Si", -3.89, -12.01, 1.33], ["Si", -1.4, -14.83, 4.15], ["Si", -4.04, -4.22, -1.35], ["Si", 1.36, -12.1, 4.03], ["Si", 4.09, -9.34, 6.54], ["Si", -4.15, -14.78, 4.15], ["Si", -3.97, -14.78, 1.37], ["Si", -1.4, -12.07, 3.96], ["Si", -9.35, -9.38, -3.91], ["Si", -6.48, -6.64, -1.3], ["Si", -6.67, -9.32, -1.19], ["Si", 3.94, -14.74, -9.38], ["Si", -1.24, -4.0, -1.24], ["Si", -9.31, -9.34, -1.08], ["Si", -4.04, -9.4, 1.42], ["Si", 6.58, -14.61, -6.68], ["Si", -1.33, -6.7, 1.34], ["Si", 9.36, -11.74, -6.74], ["Si", 1.12, -17.29, -9.2], ["Si", 3.87, -20.0, -6.47], ["Si", 6.64, -17.36, -3.9], ["Si", -1.22, -9.43, 4.04], ["Si", 1.3, -6.7, 4.17], ["Si", -6.67, -12.08, 1.62], ["Si", 3.93, -17.21, -6.37], ["Si", 6.69, -20.01, -3.85], ["Si", 9.21, -17.19, -3.74], ["Si", 12.04, -14.77, -1.34], ["Si", 3.96, -19.87, -3.75], ["Si", -1.36, -14.64, -11.93], ["Si", 1.12, -11.96, -9.21], ["Ni", 0.09, -15.77, -10.59], ["Ni", 2.59, -13.19, -10.42], ["Ni", 5.27, -10.59, -10.92], ["Ni", -0.02, -18.65, -7.76], ["Ni", 2.62, -16.09, -7.95], ["Ni", 4.02, -14.77, -6.58], ["Ni", 5.21, -13.39, -8.07], ["Ni", 7.86, -10.48, -7.96], ["Ni", -1.3, -17.3, -9.25], ["Ni", 1.3, -14.7, -6.46], ["Ni", 2.56, -18.66, -5.18], ["Ni", 4.0, -17.29, -3.89], ["Ni", 5.57, -16.01, -5.27], ["Ni", 7.91, -13.12, -5.47], ["Ni", 5.45, -18.61, -2.52], ["Ni", 7.83, -15.93, -2.53], ["Ni", 10.57, -13.47, -2.43], ["Ni", -2.77, -13.32, -10.72], ["Ni", -1.38, -11.96, -9.32], ["Ni", -2.53, -15.73, -7.84], ["Ni", 1.3, -11.98, -3.93], ["Ni", -0.05, -13.28, -7.82], ["Ni", 2.55, -10.81, -7.84], ["Ni", 5.49, -7.97, -7.85], ["Ni", -0.02, -16.1, -5.02], ["Ni", 3.99, -12.07, -1.27], ["Ni", 2.85, -13.38, -5.17], ["Ni", 5.3, -10.71, -5.42], ["Ni", 6.7, -9.29, -3.95], ["Ni", -0.03, -18.87, -2.51], ["Ni", 1.31, -17.34, -1.25], ["Ni", 2.65, -15.81, -2.54], ["Ni", 5.37, -13.34, -2.81], ["Ni", 6.75, -12.01, -1.25], ["Ni", 8.24, -10.82, -2.78], ["Ni", -1.4, -17.51, -3.81], ["Ni", 5.31, -15.98, 0.0], ["Ni", 8.11, -13.47, 0.2], ["Ni", -5.27, -13.36, -7.82], ["Ni", -2.71, -10.63, -7.83], ["Ni", -2.62, -13.35, -5.11], ["Ni", -0.07, -10.56, -5.42], ["Ni", 2.71, -8.04, -5.32], ["Ni", -2.91, -16.2, -2.69], ["Ni", -1.44, -14.86, -1.29], ["Ni", -0.07, -13.36, -2.49], ["Ni", 2.76, -10.44, -2.64], ["Ni", -4.03, -14.78, -1.25], ["Ni", 5.33, -7.89, -2.45], ["Ni", -0.14, -16.1, 0.26], ["Ni", 2.45, -13.46, 0.05], ["Ni", 5.34, -10.55, 0.07], ["Ni", 6.74, -9.41, 1.59], ["Ni", 5.35, -13.34, 2.6], ["Ni", 8.14, -10.84, 2.84], ["Ni", -5.24, -10.63, -5.29], ["Ni", -2.67, -7.92, -5.29], ["Ni", -5.41, -13.32, -2.44], ["Ni", -3.93, -11.92, -1.22], ["Ni", -2.58, -10.65, -2.7], ["Ni", -0.02, -7.99, -2.7], ["Ni", 2.57, -5.46, -2.7], ["Ni", -6.74, -12.02, -3.95], ["Ni", -2.72, -13.46, 0.1], ["Ni", -1.32, -11.98, 1.43], ["Ni", 0.1, -10.67, -0.1], ["Ni", 2.7, -7.94, 0.12], ["Ni", -2.74, -16.1, 2.8], ["Ni", -0.01, -13.53, 2.9], ["Ni", 2.59, -10.85, 2.54], ["Ni", 4.02, -9.52, 4.05], ["Ni", 5.29, -7.96, 2.8], ["Ni", 5.52, -10.85, 5.47], ["Ni", -8.04, -10.56, -2.49], ["Ni", -5.38, -8.16, -2.66], ["Ni", -4.0, -6.63, -1.3], ["Ni", -1.41, -3.97, 1.25], ["Ni", -2.52, -5.23, -2.74], ["Ni", -5.47, -10.7, 0.18], ["Ni", -2.61, -8.2, 0.09], ["Ni", -0.01, -5.47, -0.04], ["Ni", 1.35, -4.06, 1.43], ["Ni", -5.18, -13.41, 2.67], ["Ni", -2.8, -10.63, 2.88], ["Ni", 9.24, -14.61, -4.02], ["Ni", 0.04, -8.05, 2.7], ["Ni", 1.27, -20.2, -6.51], ["Ni", 2.75, -5.41, 2.9], ["Ni", -2.69, -13.38, 5.44], ["Ni", 3.97, -9.31, -9.24], ["Ni", 0.04, -10.79, 5.39], ["Ni", 2.55, -8.17, 5.4], ["Ni", 12.07, -14.75, -3.89], ["Ni", 0.02, -0.18, 0.09]]}, "run_times": ["relaxations with the learned potential PET-MAD, and not DFT, 4 runs (207 atoms): 33 to 50 s each on 4 vCPUs (AMD EPYC, Intel Xeon).", "PBEsol test for moments, in VASP, 4 runs (207 atoms): 1,580 to 2,451 s each on 32 vCPUs (AMD EPYC, Intel Xeon).", "PBEsol relaxation, in VASP, 5 runs (207 atoms): 783 to 6,962 s each on 32 vCPUs (AMD EPYC, Intel Xeon).", "r²SCAN single point with optical matrix elements, in VASP, 6 runs (207 atoms): 1,593 to 6,179 s each on 32 vCPUs (AMD EPYC).", "PBEsol single point with optical matrix elements, in VASP, 6 runs (207 atoms): 1,306 to 2,992 s each on 32 vCPUs (AMD EPYC, Intel Xeon).", "LDA single point with optical matrix elements, in VASP, 6 runs (207 atoms): 1,118 to 4,683 s each on 32 vCPUs (AMD EPYC)."]}